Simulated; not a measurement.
{"formula": "Y10Ge3Sb3", "space_group": "P-62m", "property": "surface energy and work function", "of": {"face": "(1 0 -1 1)", "termination": "half a plane of YGe, with Y at 0.44 Å beneath it as cut"}, "method": {"name": "r²SCAN on a slab", "program": "dft", "known_error": "In our r²SCAN tests, work functions were 0.2 eV too low on average and up to 0.7 (37 faces of 16 crystals), and five elements' mean surface energies within 21% of measurement; compounds' are untested."}, "notes": ["The surface stress is rough: in our test on one face of a metal, it went from 0.8 to 1.9 N/m with the mesh and the thickness.", "The cut leaves half of one plane on each side, and a face that ends in a whole plane can have very different values.", "The slab is bare and stoichiometric. A learned potential (PET-OMat) chose its cut and starting positions, from which r²SCAN relaxed it. A reconstruction may have been missed, and no other thickness was tried.", "The values leave out spin–orbit coupling."], "structure": {"cell": {"a": 8.741, "c": 6.398}, "sites": [["Y", "3f", 0.2449, 0, 0], ["Y", "3g", 0.7561, 0, 0.5], ["Y", "4h", "1/3", "2/3", 0.243], ["Ge", "3f", 0.6124, 0, 0], ["Sb", "3g", 0.3929, 0, 0.5]], "relaxed_in": "r²SCAN", "starting_structure": "a calculated one from the Alexandria database", "slab": {"atoms": 96, "thickness_A": 14.7, "surface_cell": {"a": 8.74, "b": 19.82, "gamma": 90.0}}}, "values": {"surface_energy_J_per_m2": 1.17, "work_function_eV": 3.11, "tensile_surface_stress_averaged_over_directions_N_per_m": 0.6, "outer_atoms_move_out_from_slab_middle_A": {"Ge": -0.21, "Y": -0.37}}, "ground_state": {"method": "r²SCAN", "program": "dft", "energy_above_hull_meV_per_atom": 28, "magnetic_order": "none"}, "notes_on_the_results": {"notes": ["The cut breaks 20.8 Y–Y (3.29 to 3.85 Å), 12.7 Y–Sb (3.15 to 3.45 Å) and 8.1 Y–Ge (2.97 to 3.44 Å) bonds per nm², for the two new faces together.", "Another cut of this face gives 1.16 J/m², as the mean of its two sides.", "Another cut of this face gives 1.2 J/m², as the mean of its two sides."]}, "run_times": {"this_property": ["The learned potential PET-OMat, first guess at the structure, which DFT may not use (16 atoms): 8 s on 4 vCPUs (Intel Xeon).", "The learned potential PET-OMat, screening and relaxations of candidate slabs, 3 runs (at most 112 atoms): from 44 s (1 face) to 2.3 min (12 faces) on 16 vCPUs, summing to 4.0 min.", "r²SCAN relaxation in a fixed cell, 6 runs (cell with vacuum): from 29 s (32 atoms, 25 k-points, 5 steps) to 7.4 min (96 atoms, 10 k-points, 7 steps) on 16 vCPUs, summing to 19 min.", "r²SCAN single point, 10 runs: from 22 s (32 atoms, 49 k-points, cell with vacuum) to 8.8 min (48 atoms, 35 k-points, cell with vacuum) on 16 vCPUs, summing to 23 min.", "Together these used 12 vCPU-hours.", "These runs were for 6 cuts of its faces together."]}}